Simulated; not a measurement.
{"formula": "KSrMnO4", "space_group": "P2_12_12_1", "property": "electric field gradients and quadrupole couplings", "method": {"name": "r²SCAN+U (U = 1.7 eV on Mn)", "program": "dft", "known_error": "In our tests on 74 crystals, none a known magnet or with a U, 83 quadrupole couplings lay typically 10% from the measured ones, but small ones can be far off, and in four salts with nearly degenerate d orbitals Fe's Mössbauer splittings were mostly 1.6 to 3 times too large."}, "notes": ["The gradients are for atoms at rest. Vzz is the tensor's principal value of largest size. A coupling is the size of eQVzz/h, for the isotope's tabulated quadrupole moment Q (Stone, IAEA, INDC(NDS)-0833, 2021). A site's number counts its element's sites in the structure's order.", "The gradients are those of the magnetic state, whose order, uneven filling of the orbitals or slight distortion can give a site a gradient or an asymmetry that the structure's symmetry forbids. Where it makes a site's atoms differ, the largest is given. An NQR line leaves out the hyperfine field of that order, which would split it.", "The remaining notes are on the crystal's structure and ground state.", "In our tests on oxides, the gap in r²SCAN with a U missed measured ones by 0.5 eV on average, and was about as often too wide as too narrow.", "r²SCAN+U can choose the wrong magnetic order, or give one to a crystal that really has none."], "caution": "The crystal's structure or ground state is in some doubt; see the notes after the results.", "structure": {"cell": {"a": 5.767, "b": 7.433, "c": 9.867}, "sites": [["K", "4a", 0.0132, 0.0934, 0.0793], ["Sr", "4a", 0.0203, 0.2512, 0.6965], ["Mn", "4a", 0.0147, 0.5244, 0.0836], ["O", "4a", 0.0074, 0.4335, 0.9261], ["O", "4a", 0.0687, 0.7455, 0.0657], ["O", "4a", 0.2353, 0.9823, 0.3328], ["O", "4a", 0.245, 0.4432, 0.1702]], "relaxed_in": "r²SCAN+U (U = 1.7 eV on Mn)", "starting_structure": "a calculated one from the Open Quantum Materials Database"}, "values": {"sites": {"K": {"Vzz_1e21_V_per_m2": 1.14, "asymmetry": 0.7, "isotope": "39K", "quadrupole_coupling_size_MHz": 1.66, "highest_NQR_line_MHz": 0.897}, "Sr": {"Vzz_1e21_V_per_m2": 4.57, "asymmetry": 0.8, "isotope": "87Sr", "quadrupole_coupling_size_MHz": 33.7, "highest_NQR_line_MHz": 5.31}, "Mn": {"Vzz_1e21_V_per_m2": 1.29, "asymmetry": 0.46, "Vzz_axis": "at 43° to its shortest bond (to O)", "isotope": "55Mn", "quadrupole_coupling_size_MHz": 10.3, "highest_NQR_line_MHz": 2.97}, "O1": {"Vzz_1e21_V_per_m2": 7.57, "asymmetry": 0.04, "isotope": "17O", "quadrupole_coupling_size_MHz": 4.69, "highest_NQR_line_MHz": 1.41}, "O2": {"Vzz_1e21_V_per_m2": 7.73, "asymmetry": 0.06, "isotope": "17O", "quadrupole_coupling_size_MHz": 4.78, "highest_NQR_line_MHz": 1.43}, "O3": {"Vzz_1e21_V_per_m2": 7.06, "asymmetry": 0.13, "isotope": "17O", "quadrupole_coupling_size_MHz": 4.37, "highest_NQR_line_MHz": 1.31}, "O4": {"Vzz_1e21_V_per_m2": 7.38, "asymmetry": 0.0, "isotope": "17O", "quadrupole_coupling_size_MHz": 4.57, "highest_NQR_line_MHz": 1.37}}}, "ground_state": {"method": "r²SCAN+U", "program": "dft", "energy_above_hull_meV_per_atom": 0, "magnetic_order": "ferromagnetic", "kind_of_order_is_decided_in_this_method": false}, "notes_on_the_results": {"notes": ["By Löwdin's projections, Mn's d orbitals hold 5.11 electrons, and dxy + dx²−y² − (dxz + dyz)/2 − dz² is −0.01, with z along the axis of Vzz. These counts move charge from anions to cations, so they compare only between sites with like neighbours, and to about 0.03 electron. A positive imbalance makes Vzz more positive, but uneven p orbitals, which aren't counted, often outweigh it.", "The remaining notes are on the crystal's structure and ground state.", "The magnetic order is undecided, since the lowest states are too close to rank with confidence.", "The gap depends on the order: in r²SCAN+U and on the same k-points, another state, with opposed spins and no net moment, has a gap that is 0.16 eV wider.", "The electrons with a U may settle in several states, and this is the lowest that a search found in this cell."]}, "run_times": {"this_property": ["r²SCAN+U single point with electric field gradients (28 atoms, 90 k-points, spin-polarised): 2.5 min on 16 vCPUs (Intel Xeon).", "r²SCAN+U single point (28 atoms, 90 k-points, spin-polarised): 1.8 min on 16 vCPUs (Intel Xeon).", "Together these used 68 vCPU-minutes."]}}